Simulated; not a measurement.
{"formula": "InAlVF6", "space_group": "P312", "property": "band gap", "method": {"name": "HSE06, without phonons or spin–orbit coupling", "program": "dft", "known_error": "In our tests on 44 magnetic insulators of 3d metals, HSE06 missed the measured gap, mostly an edge of absorption, by 0.7 eV on average, and was usually too wide."}, "notes": ["The least direct gap is taken within one spin.", "HSE06's band edges were sought on its k-mesh, at points where the ground state's bands lie at or near their edges, and where its own levels pointed to a narrower gap. So a place that symmetry doesn't fix is usually taken from those bands, and is only rough.", "Excitations within a partly filled d shell can absorb light far below this gap.", "HSE06 with spin–orbit coupling isn't set up here for magnets.", "Spin–orbit coupling, which is left out, may change this gap.", "Coordinates of k are in the reciprocal axes of the conventional cell.", "The remaining notes are on the crystal's structure and ground state.", "r²SCAN+U can choose the wrong magnetic order, or give one to a crystal that really has none."], "caution": "The crystal's structure or ground state is in some doubt; see the notes after the results.", "structure": {"cell": {"a": 5.258, "c": 5.931}, "sites": [["In", "1a", 0, 0, 0], ["Al", "1d", "1/3", "2/3", 0.5], ["V", "1f", "2/3", "1/3", 0.5], ["F", "6l", 0.0386, 0.3905, 0.3278]], "relaxed_in": "r²SCAN+U (U = 1 eV on V)", "starting_structure": "a calculated one from the Alexandria database"}, "values": {"band_gap_eV": 3.24, "gap_type": "indirect", "valence_top_at": "near k = (0.66, −0.33, 0.17)", "conduction_bottom_at": "M", "least_direct_gap_eV": 3.3, "least_direct_gap_at": "M", "band_gap_with_spin_orbit_eV": null, "sizes_of_the_largest_moments_within_atomic_spheres_μB": {"V": 2.29}}, "ground_state": {"method": "r²SCAN+U", "program": "dft", "energy_above_hull_meV_per_atom": 60, "band_gap_eV": 2.25, "magnetic_order": "ferromagnetic", "kind_of_order_is_decided_in_this_method": false}, "notes_on_the_results": {"notes": ["Both edges belong to the majority spin.", "The remaining notes are on the crystal's structure and ground state.", "The magnetic order is undecided, since the lowest states are too close to rank with confidence.", "The gap depends on the order: in r²SCAN+U and on the same k-points, another state, with opposed spins and no net moment, has a gap that is 0.06 eV wider."]}, "run_times": {"this_property": ["HSE06 single point with band energies (9 atoms, 4×4×4 k-mesh, bands at 2 k-points, spin-polarised): 34 s on 16 vCPUs (AMD EPYC)."]}}